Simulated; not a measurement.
{"formula": "FePdSb4", "space_group": "P2/m", "property": "relaxed structure and formation energy", "method": {"name": "r²SCAN", "program": "dft", "known_error": "On magnetic metals in our tests, it missed measured formation enthalpies by 0.08 eV per atom and volumes by 2% on average. Its competing phases and elements may have used any of our builds. Put on one zero, their energies agreed within 0.13 meV per atom in nine of ten, but about one magnetic run in fifty ended in another state."}, "notes": ["A learned potential took the relaxation's first steps, and DFT finished it. No distortion of lower symmetry was looked for, except any that an order of spins or orbitals brings, so the crystal may be unstable against one.", "The values with spin–orbit coupling rest on a further run, with no atom moved and the spins started along c. All the others leave it out.", "The hull is built from a list of measured and predicted phases of these elements, in the same method. Most of those were relaxed by a learned potential and then loosely by DFT, which in a few left the potential's cell as it was.", "In our tests the cohesive energies of 22 transition metals missed by 0.4 eV per atom on average, and a compound carries its elements' errors in proportion.", "The states at the Fermi level are averaged over about 0.1 eV.", "A label such as Sb1 counts that element's sites, in the structure's order.", "Our list of phases has no other structure of this formula, so none was compared.", "r²SCAN puts the magnetic metals Cr, Fe and Co too low in energy beside many of their compounds, so one that has been made can seem unstable, most of all where that element is among its competing phases. In our tests, the formation energies of CoSb, Co₂P, Zr₂Co, HfCo₂, FeGe, FeSi and Cr₃Si lay about 0.1 to 0.2 eV per atom above measured ones, but those of Pt's alloys with Cr or Fe (CrPt₃, FePt, FePt₃ and Fe₃Pt) lay about as far below.", "r²SCAN can give a metal moments that are too large, or that the real one lacks, and can choose the wrong order."], "values": {"formation_energy_eV_per_atom": -0.143, "energy_above_hull_meV_per_atom": 35, "cohesive_energy_eV_per_atom": 3.3, "band_gap_eV": 0.0, "states_at_fermi_level_per_eV_per_atom": 0.22, "unenhanced_sommerfeld_coefficient_mJ_per_K2_per_mol_of_atoms": 0.51, "density_g_per_cm3": 8.15, "volume_Å3_per_atom": 22.06, "magnetic_order": "antiferromagnetic", "kind_of_order_is_decided_in_this_method": true, "net_moment_μB_per_formula_unit": 0.0, "formation_energy_with_spin_orbit_eV_per_atom": -0.14, "band_gap_with_spin_orbit_eV": 0.0, "states_at_fermi_level_with_spin_orbit_per_eV_per_atom": 0.22, "dimensions_of_bonding": 3, "is_polar": false, "nearest_neighbours_Å": {"Fe–Sb": 2.53, "Pd–Sb": 2.7}, "neighbours": {"Fe": "6 Sb (2 at 2.53 and 4 at 2.59 Å) [octahedron]", "Pd": "6 Sb at 2.70 Å [octahedron, angles 83 to 97°]", "Sb1": "1 Fe at 2.53 Å, 2 Pd at 2.70 Å and 1 Sb at 2.87 Å", "Sb2": "2 Fe at 2.59 Å, 1 Pd at 2.70 Å and 1 Sb at 2.88 Å"}, "shortest_distances_of_other_pairs_Å": {"Fe–Fe": 3.57, "Pd–Pd": 3.57}, "lowest_mixture_of_other_formulas": [{"formula": "FePdSb6", "space_group": "C2/m", "share_of_atoms": 0.667, "formation_energy_eV_per_atom": -0.138, "structure_is_from": "the Materials Project"}, {"formula": "PdSb2", "space_group": "Pa-3", "share_of_atoms": 0.25, "formation_energy_eV_per_atom": -0.344, "structure_is_from": "the Materials Project"}, {"formula": "Fe", "share_of_atoms": 0.083}], "energy_above_that_mixture_meV_per_atom": 35}, "structure": {"cell": {"a": 5.642, "b": 3.571, "c": 6.568, "beta": 89.73}, "sites": [["Fe", "1a", 0, 0, 0], ["Pd", "1h", 0.5, 0.5, 0.5], ["Sb", "2m", 0.1854, 0, 0.6484], ["Sb", "2n", 0.294, 0.5, 0.1304]], "relaxed_in": "r²SCAN", "before_relaxation": {"source": "a calculated one, made by putting other elements into a structure from the Materials Project or the Crystallography Open Database and relaxing it with the learned potential PET-OMat", "space_group": "P2/m", "cell": {"a": 5.778, "b": 3.484, "c": 6.603, "beta": 90.03}, "sites": [["Fe", "1a", 0, 0, 0], ["Pd", "1h", 0.5, 0.5, 0.5], ["Sb", "2m", 0.1828, 0, 0.6521], ["Sb", "2n", 0.2939, 0.5, 0.1292]]}}, "notes_on_the_results": {"notes": ["The formation energy is relative to ferromagnetic bcc Fe, fcc Pd (ferromagnetic in r²SCAN, unlike the real metal; the moments lower that metal by about 10 meV per Pd atom) and rhombohedral Sb.", "The relaxed crystal is itself among the listed phases, one from OQMD."]}, "run_times": {"relaxation_and_ground_state": ["r²SCAN single point, 8 runs (6 atoms): from 10 s (320 k-points, light settings) to 21 s (320 k-points, spin-polarised, light settings) on 4 vCPUs (AMD EPYC), summing to 2.3 min.", "r²SCAN single point, 15 runs (spin-polarised): from 12 s (12 atoms, 160 k-points, light settings) to 32 s (24 atoms, 80 k-points, light settings) on 16 vCPUs (AMD EPYC), summing to 4.4 min.", "r²SCAN relaxation, 4 runs (spin-polarised): from 21 s (6 atoms, 288 k-points, 10 steps) to 53 s (12 atoms, 336 k-points, 5 steps) on 16 vCPUs (AMD EPYC), summing to 2.4 min.", "r²SCAN single point with band energies (12 atoms, 330 k-points, bands at 244 k-points, spin-polarised): 49 s on 16 vCPUs (AMD EPYC).", "r²SCAN single point with density of states (12 atoms, 70 k-points, 560-point k-mesh for the density of states, spin-polarised): 25 s on 16 vCPUs (AMD EPYC).", "r²SCAN+SOC single point with density of states (12 atoms, 70 k-points, 560-point k-mesh for the density of states): 76 s on 16 vCPUs (AMD EPYC).", "Together these used 2.6 vCPU-hours."]}}